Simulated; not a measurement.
{"formula": "La2Ir4Ga3Ge", "space_group": "P-4m2", "property": "Mössbauer parameters", "of": {"nucleus": "193Ir"}, "method": {"name": "r²SCAN", "program": "dft", "known_error": "These runs use's own PAW data, which differ from the ground state's."}, "notes": ["Spin–orbit coupling is left out, which can move the gradients at and beside Ir. In our tests it moved some heavy elements' by next to nothing, and Bi's in Bi₂Se₃ by over half.", "Where the asymmetry is near 1, the signs and Vzz's axis say little."], "structure": {"cell": {"a": 4.348, "c": 10.003}, "sites": [["La", "2g", 0, 0.5, 0.2414], ["Ir", "1a", 0, 0, 0], ["Ir", "1b", 0.5, 0.5, 0], ["Ir", "2g", 0, 0.5, 0.6249], ["Ga", "1c", 0.5, 0.5, 0.5], ["Ga", "2g", 0, 0.5, 0.8751], ["Ge", "1d", 0, 0, 0.5]], "relaxed_in": "r²SCAN", "starting_structure": "a calculated one from the Alexandria database"}, "values": {"sites": {"Ir1": {"isomer_shift_mm_per_s": 0.0, "quadrupole_splitting_mm_per_s": 4.63, "Vzz_1e21_V_per_m2": 30.0, "asymmetry": 0, "Vzz_axis": "along c"}, "Ir2": {"isomer_shift_mm_per_s": 0.0, "quadrupole_splitting_mm_per_s": 4.55, "Vzz_1e21_V_per_m2": 29.5, "asymmetry": 0, "Vzz_axis": "along c"}, "Ir3": {"isomer_shift_mm_per_s": 0.92, "quadrupole_splitting_mm_per_s": 2.02, "Vzz_1e21_V_per_m2": 11.4, "asymmetry": 0.99}}, "mean_isomer_shift_mm_per_s": 0.46}, "ground_state": {"method": "r²SCAN", "program": "dft", "energy_above_hull_meV_per_atom": 27, "magnetic_order": "none"}, "notes_on_the_results": {"notes": ["The parameters are for atoms at rest. Velocities are for the γ ray of 73 keV. The splitting has the sign of eQVzz, for the ground level's tabulated quadrupole moment Q of +751 mb (Stone, IAEA, INDC(NDS)-0833, 2021). A site's number counts its element's sites in the structure's order.", "At Ir3 the asymmetry is so near 1 that the quadrupole splitting and Vzz have no sign.", "By Löwdin's projections in the DFT code, Ir1's d orbitals hold 8.10 electrons, and dxy + dx²−y² − (dxz + dyz)/2 − dz² is −0.19, with z along the axis of Vzz; Ir2's d orbitals hold 8.10 electrons, and dxy + dx²−y² − (dxz + dyz)/2 − dz² is −0.20, with z along the axis of Vzz; Ir3's d orbitals hold 8.16 electrons, and dxy + dx²−y² − (dxz + dyz)/2 − dz² is −0.02, with z along the axis of Vzz. These counts move charge from anions to cations, so they compare only between sites with like neighbours, and to about 0.03 electron. A positive imbalance makes Vzz more positive, but uneven p orbitals, which aren't counted, often outweigh it.", "The isomer shift is against Ir metal, from the density at the nucleus by a straight line that is fitted to the measured shifts of 7 sites. So few sites make the known error itself unsure, and five of them are complex ions, which we calculated in salts of our own choice."]}, "run_times": {"this_property": ["r²SCAN single point with electric field gradients (10 atoms, 2,048 k-points): 2.8 min on 4 vCPUs (Intel Xeon).", "r²SCAN single point with electric field gradients on a coarser k-mesh as a check (10 atoms, 968 k-points): 52 s on 4 vCPUs (Intel Xeon).", "r²SCAN single point (10 atoms, 486 k-points): 44 s on 4 vCPUs (AMD EPYC).", "Together these used 18 vCPU-minutes."]}}